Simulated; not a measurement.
{"formula": "CoFeCl4", "space_group": "P-42c", "property": "Bader charges", "method": {"name": "r²SCAN+U+rVV10 (U = 2.3 eV on Co and 2.5 eV on Fe), with Bader's analysis of the density", "program": "our DFT code", "known_error": "In our tests on over 100 crystals, our DFT code's and VASP's mean charges of an element differed by 0.01 e in the median, and by about 0.3 e at most, in perchlorates, where our DFT code's match a calculation with all the electrons."}, "notes": ["A Bader charge is not an oxidation state: in a salt it's usually smaller, and in an alloy it also counts how the atoms share the space.", "Our own script averages the atoms' charges, and gives any maximum of the density on a bond between two like atoms of a non-metal or metalloid to those atoms.", "The remaining notes are on the crystal's structure and ground state.", "In our tests on five chlorides and bromides, the gap in r²SCAN with a U was up to 1.5 eV too narrow.", "r²SCAN+U+rVV10 can choose the wrong magnetic order, or give one to a crystal that really has none."], "values": {"mean_charges_e": {"Co": 1.23, "Fe": 1.33, "Cl": -0.64}, "mean_basin_volumes_Å3": {"Co": 12.8, "Fe": 13.4, "Cl": 30.3}}, "structure": {"cell": {"a": 5.231, "c": 10.779}, "sites": [["Co", "2e", 0, 0, 0], ["Fe", "2b", 0.5, 0, 0.25], ["Cl", "8n", 0.2533, 0.2505, 0.6217]], "relaxed_in": "r²SCAN+U+rVV10 (U = 2.3 eV on Co and 2.5 eV on Fe)", "starting_structure": "a calculated one from the Alexandria database"}, "ground_state": {"method": "r²SCAN+U+rVV10", "program": "our DFT code", "energy_above_hull_meV_per_atom": 84, "magnetic_order": "ferrimagnetic"}, "run_times": {"this_property": ["Our DFT code, r²SCAN+U+rVV10 single point with Bader charges (12 atoms, 128 k-points, spin-polarised): 3.1 min on 4 vCPUs (Intel Xeon)."]}}